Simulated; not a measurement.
{"formula": "Mn4(C2O4)(PO4)2·2H2O", "space_group": "P2_1/c", "property": "Bader charges", "method": {"name": "r²SCAN+U+rVV10 (U = 1.7 eV on Mn), with Bader's analysis of the density", "program": "our DFT code", "known_error": "In our tests on over 100 crystals, our DFT code's and VASP's mean charges of an element differed by 0.01 e in the median, and by about 0.3 e at most, in perchlorates, where our DFT code's match a calculation with all the electrons."}, "notes": ["Sites are numbered by element in the order of the structure's list, and are given only where an element's atoms differ by 0.05 e or more.", "A Bader charge is not an oxidation state: in a salt it's usually smaller, and in an alloy it also counts how the atoms share the space.", "Our own script averages the atoms' charges, and gives any maximum of the density on a bond between two like atoms of a non-metal or metalloid to those atoms.", "The remaining notes are on the crystal's structure and ground state.", "In our tests on oxides of divalent Mn or Ni, the gap in r²SCAN with a U was mostly too narrow, by up to 1.8 eV.", "r²SCAN+U+rVV10 can choose the wrong magnetic order, or give one to a crystal that really has none."], "values": {"mean_charges_e": {"Mn": 1.6, "H": 0.64, "C": 1.75, "P": 3.87, "O": -1.44}, "charges_of_unlike_sites_e": {"O1": -1.57, "O2": -1.57, "O3": -1.56, "O4": -1.55, "O5": -1.28, "O6": -1.29, "O7": -1.27}, "mean_basin_volumes_Å3": {"Mn": 10.5, "H": 1.8, "C": 5.2, "P": 2.8, "O": 15.4}}, "structure": {"cell": {"a": 10.164, "b": 6.499, "c": 10.058, "beta": 116.35}, "sites": [["Mn", "4e", 0.1154, 0.1473, 0.4726], ["Mn", "4e", 0.2357, 0.522, 0.7319], ["H", "4e", 0.2589, 0.0288, 0.7706], ["H", "4e", 0.3754, 0.1187, 0.7233], ["C", "4e", 0.4585, 0.0459, 0.5417], ["P", "4e", 0.1038, 0.6515, 0.3946], ["O", "4e", 0.0436, 0.0967, 0.2383], ["O", "4e", 0.0794, 0.673, 0.9857], ["O", "4e", 0.1595, 0.0341, 0.0026], ["O", "4e", 0.216, 0.7034, 0.3371], ["O", "4e", 0.2774, 0.1435, 0.7164], ["O", "4e", 0.3276, 0.0946, 0.4626], ["O", "4e", 0.473, 0.5645, 0.8199]], "relaxed_in": "r²SCAN+U+rVV10 (U = 1.7 eV on Mn)", "starting_structure": "a measured one from the Crystallography Open Database"}, "ground_state": {"method": "r²SCAN+U+rVV10", "program": "our DFT code", "energy_above_hull_meV_per_atom": 39, "magnetic_order": "antiferromagnetic"}, "notes_on_the_results": {"notes": ["The basins leave out 6% of the cell, where the density is under 0.001 electrons per bohr³."]}, "run_times": {"this_property": ["Our DFT code, r²SCAN+U+rVV10 single point with Bader charges (52 atoms, 72 k-points, spin-polarised): 3.6 min on 16 vCPUs (AMD EPYC)."]}}